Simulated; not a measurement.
{"property": "core-level binding energies and their shifts (XPS)", "surface": "β-Si₃N₄(0001) with 6.0 NH₂ and 6.0 NH per nm²", "species": "What this step leaves on the surface.", "step": "Neutral ligand's displacement, on β-Si₃N₄(0001) with 6.0 NH₂ and 6.0 NH per nm²: a surface N displaces CO from Mo(CO)₆", "equation": "Mo(CO)₆ → Mo(CO)₅* + CO", "notation": "A star marks what is bound to the surface. CO is carbonyl.", "molecules": ["Mo(CO)₆, hexacarbonylmolybdenum", "CO, carbon monoxide"], "structure_from": "r²SCAN+rVV10 in our DFT code relaxed it, after a search with a learned potential. In that functional the step's energy is +0.08 eV, where a negative one is downhill. That doesn't show that the step occurs, and the product may have lower forms.", "series": ["Core levels after a step on several surfaces: a surface X displaces CO from Mo(CO)₆, changing the surface", "Core levels after a step on β-Si₃N₄(0001) with 6.0 NH₂ and 6.0 NH per nm²: a surface N displaces CO from M(CO)₆, changing the central atom M"], "slab": "The slab was cut from the bulk crystal, with five atomic planes. Its lowest layers are held at the bulk's places, and their cut bonds are capped with H. Its top was annealed with the learned potential PET-MAD-S 1.6, and r²SCAN+rVV10 then chose among several forms. Here its cell has 45 Si, 69 N, 45 H, Mo, 5 C and 5 O in all, on 1.50 nm², which makes 0.67 of the added species per nm². The crystal's own narrow channels run straight through the slab, to its held back.", "definition": "A binding energy is the energy that takes one electron out of that atom's core shell, with the other electrons relaxed and the nuclei held, as in the main line of an X-ray photoelectron spectrum (XPS). It counts from the clean face's vacuum level, with the substrate's own lines held where they are on the clean face, as spectra are aligned in practice. A measured spectrum counts from the sample's Fermi level, and so lies several eV lower, so it's the distances between the lines here, the substrate's included, that compare with one. A shift is this line less the other, so that a positive one is a higher binding energy. Its initial-state part is the change in the depth of the shell's Kohn–Sham level without a hole, and its final-state part is the rest, which is negative where the hole is better screened. Satellites, multiplets and vibrations are left out.", "method": "Plane-wave PAW DFT in VASP 6.6.1, in r²SCAN, HSE06 and PBEsol, all on that one structure, with a cutoff of 450 eV, real-space projectors, Gaussian smearing of 0.05 eV, the Γ point, and the Coulomb kernel cut off across the vacuum. The PAW files are Si_GW, N_GW, H, Mo_sv, C and O. Each energy is the difference of two self-consistent total energies, with and without the hole (ΔSCF). The hole is spherical and has no spin, and the rest of the core is frozen. The runs have no spin. The electron leaves the slab. Our own classical correction turns the thin slab, with a hole in every cell, into a thick solid with one hole. It treats the hole as a charge in a layered dielectric (after Komsa and Pasquarello, Phys. Rev. Lett. 110, 095505, 2013), whose permittivity is the slab's own answer to a field in r²SCAN. With a hole the bands' fillings are held, with few or no empty bands, so VASP's warnings of too few bands and of their order are expected. The energy is minimised until a step gains under 3 meV, or for at most 16 steps (twice, if those still gain over 30), in PBEsol from the ground state's orbitals, and then in each other functional from the last one's. That aims at the state which grows out of the ground state, though where the hole pulls an empty level down, electrons can drift into it. Charges are Bader's, from critic2, and count the hole's own. They're only a rough guide to a shift, since a hole makes its atom's basin swell, and the border between two atoms of one element moves easily. So a species' gain of Bader electrons overstates what the hole draws from the slab, most of all where its atom is bonded to the surface. A bond here is a distance within about 0.4 Å of the sum of two covalent radii.", "scale": "", "known_errors": "Our lab check was on OH, water and small molecules on oxides, half of them on TiO₂. r²SCAN missed 14 measured shifts between two lines of one element in one sample by 0.30 eV on average, or 11% of their mean size (HSE06 by 0.31 eV and PBEsol by 0.29 eV), and by 1.1 at most, and had the right sign in 14 of the 14 of 0.2 eV or more. It missed 4 distances between lines of unlike elements by 0.34 eV on average, or 0.16% (HSE06 by 0.26 eV and PBEsol by 0.53 eV), and by 0.5 at most. That met our own marks. It had no case like this one, with such a species on this sort of substrate, so these values' errors may be larger. A transition metal's own line in a compound is less sure: r²SCAN missed 6 measured shifts of Ti, Cr, Fe and Co between gases by 0.45 eV on average, or 18% (HSE06 by 0.30 eV). The scale of Mo is set in a metallic crystal, and carries over to other materials less well. On such scales r²SCAN's binding energies of gases were off from measurements by -0.1 to +0.1 eV for Sn, -1.2 to -0.3 eV for Ti, -1.1 to -0.3 eV for Cr, +0.3 to +0.4 eV for Fe and +0.2 to +0.9 eV for Co (at most 0.3%), and no other element was tested. A distance between such a line and another element's has that error too, and shifts between like compounds should be surer. On the molecules by which we chose the PAW files, r²SCAN's shifts differed on average from those of all-electron PySCF, whose whole core relaxes, by 0.17 eV for Mo (3%; 4 molecules; 0.04 eV in the final-state part alone), 0.03 eV for O (2%; 8 molecules; 0.05 eV in the final-state part alone), 0.05 eV for C (1%; 10 molecules; 0.03 eV in the final-state part alone), 0.04 eV for N (1%; 8 molecules; 0.02 eV in the final-state part alone) and 0.18 eV for Si (7%; 6 molecules; 0.11 eV in the final-state part alone). In tests on a few insulators and semiconductors, a line moved by 0.03 eV on average and 0.16 at most with the holes twice as far apart, at the same coverage (21 holes, in PBEsol); by 0.03 eV on average and 0.10 at most with a thicker slab (9 holes, in PBEsol); by 0.01 eV on average and 0.08 at most with a finer k-mesh (15 holes, in PBEsol); by 0.03 eV on average and 0.13 at most with a cutoff of 600 eV and exact projectors (9 holes, in r²SCAN). Between our thin slabs of one compound, the distance of the substrate's own lines from each other varies by up to about 0.4 eV (0.7 in SrTiO₃). No shift of a surface species from a free molecule was checked against measurements, and such a one also has the error of the face's vacuum level. The lines are for this coverage, and include the field of the species in the other cells. In three PBEsol tests outside metals, a quarter of the coverage moved a line by 0.14 to 0.37 eV, or 14 to 27% of the species' change to the vacuum level. A line also depends on its structure: bonds 0.02 Å shorter moved one molecule's Hf 4f by 0.22 eV.", "substrate": {"about": "Its own lines are of a hole on one atom near the clean slab's middle, which is only 4 Å under its outermost atoms, moved by their initial-state shifts to the mean of that element's atoms there.", "binding_energy_eV": {"Si 2p3/2": {"r²SCAN": 104.67, "HSE06": 104.68, "PBEsol": 104.55}, "N 1s": {"r²SCAN": 400.42, "HSE06": 400.44, "PBEsol": 400.55}}, "standard_deviation_of_those_atoms'_levels_in_r²SCAN_eV": {"Si": 0.05, "N": 0.1}, "electronic_permittivity_in_the_slab's_middle_in_r²SCAN": 4.1, "change_of_the_vacuum_level_from_the_clean_face's_in_r²SCAN_eV": 1.34}, "lines": [{"line": "Mo 3d5/2", "atom": "Mo1", "which_is": "Mo in C5MoO5, bonded to 5 C, and to N of the surface", "atoms_like_it_with_itself": 1, "bond_lengths_ang": {"C": [1.97, 2.03, 2.04, 2.05, 2.05], "surface N": [2.35]}, "height_over_the_clean_face's_outermost_heavy_atom_ang": 2.3, "binding_energy_eV": {"r²SCAN": 232.39, "HSE06": 232.43, "PBEsol": 232.31}, "shifts": [{"from": "free Mo(CO)6's Mo bonded to 6 C", "eV": {"r²SCAN": -2.46, "HSE06": -2.41, "PBEsol": -2.48}, "initial-state_part_in_r²SCAN_eV": -1.61, "final-state_part_in_r²SCAN_eV": -0.85}], "in_r²SCAN": {"bader_charge_without_and_with_the_hole_e": [1.42, 1.15], "species'_gain_of_bader_electrons_with_the_hole": 0.16, "correction_for_the_hole's_images_already_included_eV": 2.51}}, {"line": "O 1s", "atom": "O2", "which_is": "O in C5MoO5, bonded to C", "atoms_like_it_with_itself": 1, "bond_lengths_ang": {"C": [1.15]}, "height_over_the_clean_face's_outermost_heavy_atom_ang": 5.4, "binding_energy_eV": {"r²SCAN": 536.64, "HSE06": 536.61, "PBEsol": 536.67}, "shifts": [{"from": "free Mo(CO)6's O bonded to C", "eV": {"r²SCAN": -3.14, "HSE06": -3.18, "PBEsol": -3.12}, "initial-state_part_in_r²SCAN_eV": -2.31, "final-state_part_in_r²SCAN_eV": -0.83}], "in_r²SCAN": {"bader_charge_without_and_with_the_hole_e": [-1.16, -0.68], "species'_gain_of_bader_electrons_with_the_hole": 0.12, "correction_for_the_hole's_images_already_included_eV": 2.61}}, {"line": "O 1s", "atom": "O3", "which_is": "O in C5MoO5, bonded to C", "atoms_like_it_with_itself": 4, "bond_lengths_ang": {"C": [1.15]}, "height_over_the_clean_face's_outermost_heavy_atom_ang": 2.7, "binding_energy_eV": {"r²SCAN": 537.3, "HSE06": 537.32, "PBEsol": 537.29}, "shifts": [{"from": "free Mo(CO)6's O bonded to C", "eV": {"r²SCAN": -2.49, "HSE06": -2.48, "PBEsol": -2.5}, "initial-state_part_in_r²SCAN_eV": -1.56, "final-state_part_in_r²SCAN_eV": -0.93}], "in_r²SCAN": {"bader_charge_without_and_with_the_hole_e": [-1.16, -0.7], "species'_gain_of_bader_electrons_with_the_hole": 0.12, "range_of_the_like_atoms'_initial-state_shifts_from_this_one_eV": [-0.02, 0.17], "correction_for_the_hole's_images_already_included_eV": 2.5}}, {"line": "C 1s", "atom": "C4", "which_is": "C in C5MoO5, bonded to O and Mo", "atoms_like_it_with_itself": 1, "bond_lengths_ang": {"O": [1.15], "Mo": [1.97]}, "height_over_the_clean_face's_outermost_heavy_atom_ang": 4.3, "binding_energy_eV": {"r²SCAN": 290.39, "HSE06": 290.72, "PBEsol": 290.4}, "shifts": [{"from": "free Mo(CO)6's C bonded to O and Mo", "eV": {"r²SCAN": -3.01, "HSE06": -3.04, "PBEsol": -3.0}, "initial-state_part_in_r²SCAN_eV": -2.05, "final-state_part_in_r²SCAN_eV": -0.96}], "in_r²SCAN": {"bader_charge_without_and_with_the_hole_e": [0.84, 0.26], "species'_gain_of_bader_electrons_with_the_hole": 0.13, "correction_for_the_hole's_images_already_included_eV": 2.55}}, {"line": "C 1s", "atom": "C5", "which_is": "C in C5MoO5, bonded to O and Mo", "atoms_like_it_with_itself": 4, "bond_lengths_ang": {"O": [1.15], "Mo": [2.04]}, "height_over_the_clean_face's_outermost_heavy_atom_ang": 2.4, "binding_energy_eV": {"r²SCAN": 290.84, "HSE06": 291.22, "PBEsol": 290.83}, "shifts": [{"from": "free Mo(CO)6's C bonded to O and Mo", "eV": {"r²SCAN": -2.56, "HSE06": -2.54, "PBEsol": -2.57}, "initial-state_part_in_r²SCAN_eV": -1.56, "final-state_part_in_r²SCAN_eV": -1.0}], "in_r²SCAN": {"bader_charge_without_and_with_the_hole_e": [0.85, 0.3], "species'_gain_of_bader_electrons_with_the_hole": 0.13, "range_of_the_like_atoms'_initial-state_shifts_from_this_one_eV": [-0.03, 0.11], "correction_for_the_hole's_images_already_included_eV": 2.5}}, {"line": "N 1s", "atom": "N6", "which_is": "surface N bonded to 2 H and Si, and to Mo of the species", "atoms_like_it_with_itself": 1, "bond_lengths_ang": {"H": [1.02, 1.02], "Si": [1.77], "species Mo": [2.35]}, "hydrogen_bonds": ["donated to N, 2.01 Å from the H"], "height_over_the_clean_face's_outermost_heavy_atom_ang": 0.0, "binding_energy_eV": {"r²SCAN": 402.36, "HSE06": 402.39, "PBEsol": 402.37}, "shifts": [{"from": "the substrate's own line", "eV": {"r²SCAN": 1.94, "HSE06": 1.95, "PBEsol": 1.82}, "initial-state_part_in_r²SCAN_eV": 1.46, "final-state_part_in_r²SCAN_eV": 0.48}], "in_r²SCAN": {"bader_charge_without_and_with_the_hole_e": [-1.61, -1.46], "correction_for_the_hole's_images_already_included_eV": 2.21}}], "agreement_of_the_functionals": {"shifts_whose_sign_they_agree_on": 6, "shifts_whose_sign_they_disagree_on": 0, "their_mean_span": "0.06 eV, or 2% of the shifts' mean size"}, "clean_face's_top_atoms'_binding_energies_in_r²SCAN_eV": ["N bonded to 2 H and Si, 0.0 Å deep: 402.16", "N bonded to H and 2 Si, 1.5 Å deep: 400.95", "N bonded to 3 Si, 1.2 Å deep: 400.59", "N bonded to 3 Si, 2.9 Å deep: 400.64"], "structure": {"about": "In Å, with z along the outward normal. The atoms with lines are numbered, and the rest of the species and the slab's nearest atoms follow.", "cell_ang": [[13.158, 0.0, 0.0], [-6.579, 11.395, 0.0], [0.0, 0.0, 24.0]], "atoms": ["Mo1 0.00 0.00 0.00", "O2 0.07 0.02 3.12", "O3 3.16 0.19 0.34", "C4 0.04 0.02 1.97", "C5 2.03 0.10 0.12", "N6 0.02 -0.21 -2.34", "C 0.00 2.02 0.07", "O 0.05 3.17 0.21", "C -2.03 -0.04 0.23", "O -3.14 -0.04 0.53", "C 0.10 -2.04 0.10", "O 0.19 -3.18 0.24", "H -0.37 -1.14 -2.52", "H 1.01 -0.36 -2.47", "Si -0.48 0.76 -3.74", "H -1.43 3.46 -1.46", "H 1.83 3.23 -1.45", "H -1.40 -4.21 -1.47", "H -4.74 -0.60 -1.46", "H 1.79 -4.41 -1.48", "H 4.46 0.78 -1.91", "H -3.33 -0.11 -2.19", "H 0.93 -2.68 -3.17", "N 0.15 -2.58 -3.82", "N 0.17 2.33 -3.57", "H 5.10 -0.68 -1.53", "N -0.07 -0.10 -5.19", "N -2.18 0.92 -3.78", "H 2.85 0.53 -2.96", "N 4.72 -0.13 -2.29", "N -4.30 -0.34 -2.33", "N 2.55 0.98 -3.82", "H -2.51 1.62 -3.11", "N -1.91 3.61 -2.34", "Si 0.64 -1.69 -5.20", "N -1.89 -3.99 -2.32"]}, "run_times": ["the ground state of a slab in VASP, in PBEsol and then r²SCAN and then HSE06, with its answer to a field (170 atoms): 3,027 s on 16 vCPUs (AMD EPYC).", "a core hole of a slab in VASP, in PBEsol and then r²SCAN and then HSE06, 6 runs (170 atoms): 961 to 1,771 s each on 16 vCPUs (AMD EPYC, Intel Xeon)."]}